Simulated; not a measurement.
{"formula": "Ni3Ir", "space_group": "Pnma", "property": "plasma frequency and Fermi velocity", "method": {"name": "r²SCAN", "program": "The DFT code and BoltzTraP2 26.3.1", "known_error": "In our tests on 28 metals, its plasma frequencies missed the measured ones by 13% in the median and were mostly too high, most of all in the magnets Fe and FeSn, at 1.7 and 2.6 times the measured."}, "notes": ["BoltzTraP2 interpolated the bands from 9177 irreducible k-points. The sums over the Fermi surface are at 300 K, without spin–orbit coupling. The plasma frequency is Drude's, unscreened. All electrons are taken to have one mean free path λ, which isn't calculated. Correlations that make electrons heavier are left out.", "These are the figures of the magnetic order that is given, and can change much with that order.", "The remaining notes are on the crystal's structure and ground state.", "r²SCAN can give a metal moments that are too large, or that the real one lacks, and can choose the wrong order."], "caution": "The crystal's structure or ground state is in some doubt; see the notes after the results.", "values": {"plasma_frequency_eV": 3.6, "rms_fermi_velocity_1e5_m_per_s": 2.51, "resistivity_times_mean_free_path_1e-16_ohm_m2": 12.0, "lowest_plasma_frequency_eV": 2.97, "highest_plasma_frequency_eV": 4.52, "resistivity_times_mean_free_path_along_best_axis_1e-16_ohm_m2": 8.79, "resistivity_times_mean_free_path_along_worst_axis_1e-16_ohm_m2": 16.6, "spin_polarisation_of_current_percent": 37}, "structure": {"cell": {"a": 4.449, "b": 8.299, "c": 5.061}, "sites": [["Ni", "4c", 0.082, 0.25, 0.1303], ["Ni", "8d", 0.252, 0.5021, 0.8771], ["Ir", "4c", 0.078, 0.25, 0.6234]], "relaxed_in": "r²SCAN", "starting_structure": "a calculated one from the Alexandria database"}, "ground_state": {"method": "r²SCAN", "program": "dft", "energy_above_hull_meV_per_atom": 15, "magnetic_order": "ferromagnetic"}, "notes_on_the_results": {"notes": ["The plasma frequency is 4.52 eV along c, 3.11 along b and 2.97 along a, with a root mean square of 3.60.", "The resistivity times λ is 8.79 × 10⁻¹⁶ Ω m² along c, 13.2 along b and 16.6 along a, with a harmonic mean of 12.0.", "The mean plasma frequency is 2.98 eV for the majority spin and 2.02 eV for the minority spin, which add in squares. In these sums the two spins have 0.21 and 0.71 states per eV and atom, with root-mean-square velocities of 4.34 and 1.60 × 10⁵ m/s. With one relaxation time, the current's spin polarisation is 37%, in favour of the majority spin.", "The remaining notes are on the crystal's structure and ground state.", "Learned potentials relaxed some other structures of this formula and put them higher, and DFT didn't calculate them, so one may still be lower."]}, "run_times": {"this_property": ["r²SCAN single point with band energies, 67 runs (16 atoms, 448 k-points, spin-polarised): from 41 s (bands at 80 k-points) to 1.7 min (bands at 238 k-points) on 16 vCPUs (AMD EPYC), summing to 71 min.", "BoltzTraP2, band interpolation and Boltzmann transport, 4 runs (16 atoms): from 7 s (32 bands, 80 irreducible k-points) to 19 s (35 bands, 1,254 irreducible k-points) on 4 vCPUs (AMD EPYC), summing to 45 s.", "BoltzTraP2, band interpolation and Boltzmann transport, 2 runs (16 atoms): 71 s (35 bands, 3,420 irreducible k-points) and 9.0 min (33 bands, 9,177 irreducible k-points) on 32 vCPUs (AMD EPYC).", "Together these used 24 vCPU-hours."]}}